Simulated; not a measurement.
{"formula": "Cs6OCl4", "space_group": "R-3c", "property": "Seebeck coefficient against doping and temperature", "of": {"carriers": "electrons"}, "method": {"name": "Boltzmann equation at a constant relaxation time, on r²SCAN's bands with spin–orbit coupling and without rVV10", "program": "The DFT code and BoltzTraP2 26.3.1", "known_error": "In our only tests with gaps over 1 eV in r²SCAN, on three oxides and TiCoSb, whose gaps reach 2.2 eV, it fell short of all 14 measured coefficients, typically by a third. Our checks add no k-points between the lines that a note describes, so a value can occasionally be off by several times what they show, above all where many bands cross near an edge, as in a supercell."}, "notes": ["Each mass is that of one parabolic band with as many electrons and the same conductivity or Seebeck coefficient.", "The values without an axis are for grains of all orientations side by side.", "While one sign of carrier conducts, the coefficient depends on how the relaxation time changes with energy, and not on its length. The second set of values has scattering in proportion to the density of states, which in doped crystals missed measurements by more, nearly always falling short, and sometimes had the wrong sign.", "The highest power factor is sought among the dopings of 10¹⁷ to 10²¹ per cm³ that give the coefficient the carriers' own sign, and leave the Fermi level within 0.5 eV of the gap.", "Doping only moves the Fermi level in the static crystal's bands, which is crude at 10²¹ per cm³. Phonon drag and polarons are left out, and whether the crystal can be so doped or so heated isn't calculated.", "The remaining notes are on the crystal's structure and ground state.", "The gap in r²SCAN+rVV10 is typically 20 to 30% too narrow, by our tests."], "caution": "Some of these results are doubtful; see the notes after them.", "values": {"net_doping_per_cm3": [1e+18, 1e+19, 1e+20, 1e+21], "seebeck_coefficient_microvolt_per_K": {"300 K": [-384, -195, -60, null], "600 K": [-474, -279, -110, null], "900 K": [-527, -331, -150, null]}, "seebeck_coefficient_with_scattering_by_density_of_states_microvolt_per_K": {"300 K": [-337, -154, -35, null], "600 K": [-424, -231, -71, null], "900 K": [-474, -279, -102, null]}, "seebeck_coefficient_by_axis_microvolt_per_K": {"a": {"300 K": [-384, -195, -59, null], "600 K": [-474, -279, -110, null], "900 K": [-526, -330, -148, null]}, "c": {"300 K": [-384, -195, -60, null], "600 K": [-475, -280, -112, null], "900 K": [-529, -333, -152, null]}}, "conductivity_over_relaxation_time_1e18_per_ohm_m_s": {"300 K": [0.065, 0.64, 5.9, null], "600 K": [0.062, 0.61, 5.8, null], "900 K": [0.058, 0.58, 5.5, null]}, "conductivity_over_relaxation_time_by_axis_1e18_per_ohm_m_s": {"a": {"300 K": [0.065, 0.64, 6.0, null], "600 K": [0.062, 0.62, 5.8, null], "900 K": [0.059, 0.58, 5.5, null]}, "c": {"300 K": [0.064, 0.63, 5.9, null], "600 K": [0.061, 0.61, 5.7, null], "900 K": [0.058, 0.58, 5.5, null]}}, "fermi_level_above_the_conduction_band_bottom_eV": {"300 K": [-0.05, 0.02, 0.17, null], "600 K": [-0.15, -0.03, 0.16, null], "900 K": [-0.28, -0.1, 0.13, null]}, "conductivity_mass_in_electron_masses": {"300 K": [0.44, 0.44, 0.48, null], "600 K": [0.46, 0.46, 0.49, null], "900 K": [0.48, 0.49, 0.52, null]}, "seebeck_mass_in_electron_masses": {"300 K": [0.42, 0.43, 0.44, null], "600 K": [0.43, 0.43, 0.44, null], "900 K": [0.43, 0.43, 0.44, null]}, "highest_power_factor_over_relaxation_time_1e10_W_per_m_K2_s": {"300 K": 2.7, "600 K": 7.2, "900 K": 12}, "doping_at_that_power_factor_per_cm3": {"300 K": 2e+19, "600 K": 6e+19, "900 K": 1e+20}, "seebeck_coefficient_at_that_power_factor_microvolt_per_K": {"300 K": -135, "600 K": -139, "900 K": -147}, "gap_of_these_bands_eV": 2.62}, "structure": {"cell": {"a": 13.091, "c": 16.623}, "sites": [["Cs", "36f", 0.0334, 0.1907, 0.4008], ["O", "6b", 0, 0, 0], ["Cl", "6a", 0, 0, 0.25], ["Cl", "18e", 0.3834, 0, 0.25]], "relaxed_in": "r²SCAN+rVV10", "starting_structure": "a measured one from the Crystallography Open Database"}, "ground_state": {"method": "r²SCAN+rVV10", "program": "dft", "energy_above_hull_meV_per_atom": 7, "magnetic_order": "none"}, "notes_on_the_results": {"notes": ["The bands have a gap of 2.62 eV, against a gap of 2.62 eV without spin–orbit coupling. Without spin–orbit coupling the ground state has a narrower gap, of 2.49 eV, but these bands' own was kept.", "Within 0.3 eV of their bottom, the conduction bands have minima at Γ (one valley).", "The sums count the calculated bands' states within 1.2 eV of the band edges, with BoltzTraP2's limit on the Fermi function's argument (fd._FD_XMAX) set to 60. For the second set, our script finds the mean squared velocity at each energy in bins of 0.005 meV, on up to eight randomly shifted k-meshes.", "BoltzTraP2 interpolated the bands from 213 k-points that symmetry leaves distinct, and misses further points near the edges by about 1 meV. The crystal's lattice planes lie up to 9.4 Å apart, so each k-point near a band edge was put on a line of 12 across the zone, at right angles to those planes. As a check, the sums were repeated with lines of half as many, with other random shifts. That changes the given tables of Seebeck coefficients and conductivities by 1% or less, with a coefficient's size taken as at least 86 μV/K and at most 500.", "A null Seebeck coefficient at one doping is where the Fermi level would lie over 0.5 eV beyond the gap, which wasn't calculated."]}, "run_times": {"this_property": ["r²SCAN single point, 2 runs (22 atoms): 13 s (3×3×3 k-mesh) and 28 s (54 k-points) on 4 vCPUs (AMD EPYC).", "r²SCAN single point with band energies, 2 runs (22 atoms, 3×3×3 k-mesh): 11 s (bands at 11 k-points) and 14 s (bands at 24 k-points) on 16 vCPUs (AMD EPYC).", "r²SCAN+SOC single point with band energies, 3 runs (22 atoms, 3×3×3 k-mesh): from 36 s (bands at 22 k-points) to 73 s (bands at 36 k-points) on 16 vCPUs (Intel Xeon), summing to 2.5 min.", "r²SCAN+SOC single point with band energies (22 atoms, 3×3×3 k-mesh, bands at 169 k-points): 14 min on 16 vCPUs (Intel Xeon).", "BoltzTraP2, band interpolation and Boltzmann transport, 2 runs (22 atoms, 12 bands): 8 s (147 irreducible k-points) and 10 s (213 irreducible k-points) on 4 vCPUs (AMD EPYC).", "BoltzTraP2, band interpolation and search for valleys (22 atoms, 12 bands, 50 irreducible k-points): 1 s on 4 vCPUs (AMD EPYC).", "Together these used 4.5 vCPU-hours."]}}